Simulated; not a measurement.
{"formula": "Ba6Tl5", "space_group": "Immm", "property": "relaxed structure and formation energy", "method": {"name": "r²SCAN", "program": "our DFT code", "known_error": "On alloys and other crystals with few anions or none in our tests, it missed measured formation enthalpies by 0.05 eV per atom and volumes by 1.5% on average. Its competing phases and elements may have used any of our builds. Put on one zero, their energies agreed within 0.13 meV per atom in nine of ten, but about one magnetic run in fifty ended in another state."}, "notes": ["A learned potential took the relaxation's first steps, and DFT finished it. No distortion of lower symmetry was looked for, except any that an order of spins or orbitals brings, so the crystal may be unstable against one.", "The values with spin–orbit coupling rest on a further run, with no atom moved and the spins started along c. All the others leave it out. In our tests on six compounds, our DFT code and VASP differed by 0.01 eV per atom on average in the coupling's effect on the formation energy.", "The hull is built from a list of measured and predicted phases of these elements, in the same method. Most of those were relaxed by a learned potential and then loosely by DFT, which in a few left the potential's cell as it was.", "Without spin–orbit coupling, which lowers free atoms of Tl, Pb, Bi and Po, the cohesive energy is too high.", "The states at the Fermi level are averaged over about 0.1 eV.", "A label such as Ba1 counts that element's sites, in the structure's order.", "The formation energy is relative to bcc Ba and hcp Tl.", "Our list of phases has no other structure of this formula, so none was compared."], "caution": "Some of these results are doubtful; see the notes after them.", "structure": {"cell": {"a": 6.004, "b": 8.587, "c": 18.007}, "sites": [["Ba", "4g", 0, 0.2465, 0], ["Ba", "8l", 0, 0.2493, 0.3357], ["Tl", "2b", 0, 0.5, 0.5], ["Tl", "4i", 0, 0, 0.1704], ["Tl", "4j", 0.5, 0, 0.329]], "relaxed_in": "r²SCAN", "before_relaxation": {"source": "a calculated one from the Alexandria database", "space_group": "Immm", "cell": {"a": 6.03, "b": 8.632, "c": 18.088}, "sites": [["Ba", "4g", 0, 0.2457, 0], ["Ba", "8l", 0, 0.2492, 0.3362], ["Tl", "2b", 0, 0.5, 0.5], ["Tl", "4i", 0, 0, 0.1724], ["Tl", "4j", 0.5, 0, 0.3271]]}}, "values": {"formation_energy_eV_per_atom": -0.486, "energy_above_hull_meV_per_atom": 13, "cohesive_energy_eV_per_atom": 2.54, "band_gap_eV": 0.0, "states_at_fermi_level_per_eV_per_atom": 0.43, "unenhanced_sommerfeld_coefficient_mJ_per_K2_per_mol_of_atoms": 1.0, "density_g_per_cm3": 6.6, "volume_Å3_per_atom": 42.2, "magnetic_order": "ferrimagnetic", "kind_of_order_is_decided_in_this_method": true, "net_moment_μB_per_formula_unit": 1.06, "formation_energy_with_spin_orbit_eV_per_atom": -0.536, "band_gap_with_spin_orbit_eV": 0.0, "states_at_fermi_level_with_spin_orbit_per_eV_per_atom": 0.54, "dimensions_of_bonding": 3, "is_polar": false, "nearest_neighbours_Å": {"Ba–Tl": 3.66}, "neighbours": {"Ba1": "6 Tl (2 at 3.67, 2 at 3.73 and 2 at 3.77 Å) and 6 Ba (4 at 4.22, 1 at 4.23 and 1 at 4.35 Å)", "Ba2": "7 Tl at 3.66 to 3.70 Å and 6 Ba (2 at 4.22, 1 at 4.28 and 3 at 4.31 Å)", "Tl1": "8 Ba (4 at 3.66 and 4 at 3.67 Å) [cube]", "Tl2": "8 Ba (2 at 3.67, 4 at 3.70 and 2 at 3.73 Å)", "Tl3": "8 Ba (2 at 3.66, 4 at 3.69 and 2 at 3.77 Å)"}, "lowest_mixture_of_other_formulas": [{"formula": "BaTl", "space_group": "Cmcm", "share_of_atoms": 0.727, "formation_energy_eV_per_atom": -0.531, "structure_is_by_analogy": true}, {"formula": "Ba2Tl", "space_group": "Pnma", "share_of_atoms": 0.273, "formation_energy_eV_per_atom": -0.411, "structure_is_by_analogy": true}], "energy_above_that_mixture_meV_per_atom": 13}, "notes_on_the_results": {"notes": ["The relaxed crystal is itself among the listed phases, one from Alexandria.", "DFT often gives a metal weak moments that the real one lacks, so this one's may not be real."]}, "run_times": {"relaxation_and_ground_state": ["The learned potential PET-MAD, first guess at the structure, which DFT may not use (11 atoms): 9 s on 4 vCPUs (Intel Xeon).", "Our DFT code, r²SCAN single point, 14 runs (11 atoms): from 14 s (64 k-points, light settings) to 1.7 min (64 k-points, spin-polarised, light settings) on 4 vCPUs (Intel Xeon), summing to 11 min.", "Our DFT code, r²SCAN single point, 16 runs (22 atoms, spin-polarised, light settings): from 19 s to 70 s (both of those: 32 k-points) on 16 vCPUs (Intel Xeon), summing to 11 min.", "Our DFT code, r²SCAN relaxation, 2 runs (11 atoms, spin-polarised): 34 s (120 k-points, 5 steps) and 42 s (192 k-points, 2 steps) on 16 vCPUs (Intel Xeon).", "Our DFT code, r²SCAN single point with band energies, 2 runs (11 atoms, 192 k-points, spin-polarised): 55 s (bands at 108 k-points) and 75 s (bands at 49 k-points) on 16 vCPUs (Intel Xeon).", "Our DFT code, r²SCAN single point with density of states (11 atoms, 48 k-points, 384-point k-mesh for the density of states, spin-polarised): 34 s on 16 vCPUs (Intel Xeon).", "Our DFT code, r²SCAN+SOC single point with density of states (11 atoms, 48 k-points, 384-point k-mesh for the density of states): 1.7 min on 16 vCPUs (Intel Xeon).", "Together these used 5.1 vCPU-hours."]}}